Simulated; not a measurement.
{"formula": "BaGeO3", "space_group": "P2_12_12_1", "property": "pair of antisites", "of": {"defect": "Ba and Ge on each other's sites", "charge": 0}, "method": {"name": "r²SCAN supercell, relaxed in a fixed cell", "program": "dft", "known_error": "It wasn't checked against measurement; in seven tests a larger cell changed it by up to 0.34 eV, and may change it by more where the two atoms aren't neighbours or leave their sites."}, "notes": ["Only the neutral defect was calculated, though in a crystal with a gap a charged one may cost less.", "The remaining notes are on the crystal's structure and ground state.", "A real form can lie above another if it is made at high pressure or temperature. DFT can also misrank two forms, as r²SCAN puts rutile above anatase, and hcp Co above bcc.", "The gap in r²SCAN is typically 20 to 30% too narrow, by our tests."], "caution": "Some of these results are doubtful; see the notes after them.", "values": {"energy_to_exchange_two_nearby_atoms_eV": null}, "structure": {"cell": {"a": 4.625, "b": 5.735, "c": 12.875}, "sites": [["Ba", "4a", 0.2237, 0.1828, 0.3606], ["Ge", "4a", 0.1742, 0.8074, 0.5762], ["O", "4a", 0.2099, 0.2865, 0.9492], ["O", "4a", 0.2368, 0.1026, 0.5884], ["O", "4a", 0.2443, 0.6156, 0.6757]], "relaxed_in": "r²SCAN", "starting_structure": "a calculated one from the Materials Project"}, "ground_state": {"method": "r²SCAN", "program": "dft", "energy_above_hull_meV_per_atom": 15, "magnetic_order": "none"}, "notes_on_the_results": {"notes": ["Its energy isn't settled. Of the 35 atoms over 5.1 Å away, it moves 8 by more than the 0.5 Å that is allowed. The largest such move is O's 1.05 Å, so the supercell may be too small for it, or the crystal unstable. In a supercell of 80 atoms that repeats every 10.9 Å, the calculation gave 4.75 eV for the exchange of Ba–Ge (3.68 Å). A lone swap's energy in this crystal may be very different, so nothing here counts as a value. A learned potential (PET-OMat) gave DFT its first guess.", "The remaining notes are on the crystal's structure and ground state.", "The crystal lies 15 meV per atom above another structure of this formula, one from OQMD in space group C2/c."]}, "run_times": {"this_property": ["The learned potential PET-OMat, relaxations of a supercell with an antisite pair (80 atoms, 6 defect positions): 3.0 min on 16 vCPUs (AMD EPYC).", "r²SCAN relaxation in a fixed cell, 7 runs (80 atoms, 6 k-points): from 52 s (10 steps) to 88 s (15 steps) on 16 vCPUs, summing to 7.8 min.", "r²SCAN single point, 13 runs (80 atoms): from 29 s (6 k-points, spin-polarised) to 56 s (16 k-points) on 16 vCPUs, summing to 8.8 min.", "r²SCAN single point, 2 runs (20 atoms): 14 s (24 k-points) and 21 s (64 k-points) on 4 vCPUs (AMD EPYC).", "Together these used 5.3 vCPU-hours.", "Its runs, timed or not, include those on the perfect crystal."]}}